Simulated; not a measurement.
{"material": "amorphous SiO₂/largely crystalline HfO₂ with an oxide layer of 75% Nb and 25% B", "family": "dipole layers between amorphous silica and largely crystalline hafnia", "design": {"dopant": "Nb", "codopant": "B", "share": 25}, "added_cations_1e14_per_cm2": {"B": 1.81, "Nb": 5.44}, "method": "Learned potentials made this structure. NEP89 quenched the two films, and PET-MAD relaxed them, and then, with every mass set to 25 u, melted the middle of the stack at 5000 K, held it at 3200 K for 4.5 ps, cooled it to 1400 K in 9 ps and then to 100 K, and relaxed it. r²SCAN at 500 eV (PAW, Γ point, dipole correction) then relaxed it for up to 12 steps, towards 0.12 eV/Å. Atoms tagged 0 stayed where the potentials put them, and those tagged 2 moved as one body. The undoped stacks' and crystalline oxides' values were calculated beforehand in the DFT code, with the same PAW files. A threshold shift is the vacuum step of a blank, which is the same stack with a layer of HfO₂, less this stack's.", "check_against_measurements": "This method missed its check: for six elements, differences between mean shifts were 0.32 V off, where 0.25 was allowed and predicting no change gives 0.44. That supports a large change's direction, and not its size. The other quantities are unchecked. No measured shift was compared for B. No measured shift was compared for Nb.", "limits": "There is no silicon channel, gate metal or fixed charge, and the layer was put at the interface by hand. The potentials have no explicit long-range electrostatics. PET-MAD's energies favour large dipoles more than r²SCAN's do, so it probably exaggerates differences between layers. The slab's free faces can set its gap. The melt's height is fixed by an assumed volume for each oxide, which the added thickness mostly repeats.", "note": "This is one small glass. Its step scatters from glass to glass by 0.6 to 1.2 V, depending on the layer, so only the mean of many is a prediction. A state's shares are as the DFT code divides it among the atoms, and another division would give other shares.", "zero_of_the_shifts": "The blank only adds HfO₂ to HfO₂, which should shift nothing, yet its vacuum step lies 0.26 ± 0.05 V from that of the stack with no layer, for an unknown cause. So the zero of these shifts is unsure by about that much, and those from the blank were mostly more negative than the measured ones. This layer's mean shift is negative from the blank and positive from the stack with no layer, so the calculation doesn't show which way it moves a threshold.", "threshold_shift_of_all_cells_V": {"mean": -0.247, "standard_error": 0.063, "cells": 122, "mean_from_the_stack_with_no_layer": 0.011}, "r2SCAN": {"vacuum_step_hafnia_less_silica_eV": 0.046, "slab_gap_eV": 2.864, "highest_filled_state_shares": {"O": 0.96, "Si": 0.0, "Hf": 0.04, "Nb": 0.0, "B": 0.0}, "lowest_empty_state_shares": {"O": 0.35, "Si": 0.0, "Hf": 0.05, "Nb": 0.6, "B": 0.0}, "threshold_shift_V": -1.736, "largest_force_left_eV_per_angstrom": 0.116, "dopants": {"B": {"effective_coordination_number": 2.97, "oxygen_bond_angstrom": 1.37, "share_of_its_oxygens_on_Si": 0.33, "share_of_its_oxygens_on_Hf": 0.5}, "Nb": {"effective_coordination_number": 4.11, "oxygen_bond_angstrom": 1.871, "share_of_its_oxygens_on_Si": 0.25, "share_of_its_oxygens_on_Hf": 0.62}}, "Si_O_Si_bridges": 44, "oxygens_on_one_Si": 8, "O_O_bonds": 0}, "structure_from_the_learned_potentials": {"cell_angstrom": [10.5, 10.5, 29.0], "elements": "O O O O O O O O O Si O O Si Si O Si Si Si O O O O O O O Si O O O O O Si O O O O O O O O O O Si Si Si O Si O O O Si O O O Si Si O O Si Si Si O Si O Si Si O O Si O Si Si O Hf O O O O O O O Hf Hf O O O Hf Hf O Hf O O O Hf Hf O Hf O O O Hf O O O O O O Hf O O O O Hf O O Hf O Hf Hf O O O O Hf O Hf O O O O O Hf O Hf Hf O Hf Hf O Hf O Hf O O O O O O O Nb O O O Nb Nb B O O Nb O O O O O O O O Nb B Nb", "tags": "10010001001010111010110111011000110111100011001000000010111011111011000022212112122111212112221111111212121121222111112212211211122222122122212211111111111111111111111111", "positions_angstrom": [[4.243, 1.908, 8.884], [7.977, 2.748, 6.7], [0.426, 9.484, 7.282], [1.976, 2.446, 10.299], [2.584, 2.646, 5.572], [4.185, 0.449, 6.033], [9.515, 9.741, 5.095], [1.726, 5.615, 9.802], [2.039, 4.202, 7.598], [7.746, 1.691, 7.895], [0.374, 9.599, 12.606], [6.371, 1.012, 7.438], [2.737, 1.43, 9.241], [0.568, 9.525, 5.655], [5.184, 2.75, 14.1], [5.299, 4.958, 9.54], [1.908, 6.488, 11.158], [9.56, 9.828, 8.07], [6.959, 8.643, 9.77], [1.297, 8.131, 5.158], [8.515, 6.463, 9.825], [2.604, 10.497, 9.995], [8.597, 4.931, 5.458], [8.669, 8.322, 11.743], [7.233, 2.239, 9.332], [1.442, 2.575, 11.854], [0.085, 3.268, 6.07], [5.605, 5.162, 12.958], [5.584, 6.138, 10.628], [8.351, 9.051, 7.314], [9.152, 0.88, 7.9], [5.559, 10.349, 6.691], [7.098, 2.47, 15.666], [0.783, 6.14, 12.278], [2.138, 6.81, 7.334], [10.306, 2.689, 11.896], [9.543, 9.087, 9.51], [9.294, 1.497, 14.17], [1.991, 3.808, 12.75], [9.245, 4.48, 8.042], [2.243, 1.184, 7.724], [7.773, 6.522, 7.409], [8.413, 8.068, 10.152], [2.979, 9.187, 10.842], [9.147, 3.828, 6.534], [1.614, 5.299, 5.275], [5.636, 2.03, 9.73], [8.038, 7.598, 5.072], [1.598, 0.23, 5.322], [6.657, 4.666, 8.669], [1.607, 3.85, 6.08], [4.051, 5.562, 8.592], [10.165, 6.702, 6.438], [6.602, 9.758, 5.551], [9.034, 1.994, 12.598], [1.216, 6.734, 5.999], [1.85, 1.267, 12.699], [3.005, 9.479, 12.453], [5.59, 9.44, 9.529], [2.69, 1.112, 6.155], [4.94, 6.365, 12.101], [1.888, 8.02, 10.632], [9.269, 9.625, 12.462], [4.427, 8.673, 10.36], [1.756, 10.241, 13.166], [8.066, 5.465, 8.59], [5.232, 3.517, 10.38], [8.76, 0.563, 11.84], [8.619, 6.443, 6.036], [5.19, 9.317, 7.923], [2.451, 5.576, 8.346], [8.099, 9.102, 5.702], [5.551, 3.849, 22.11], [4.081, 7.349, 23.498], [2.786, 2.102, 23.873], [0.828, 6.286, 17.55], [5.228, 9.099, 23.923], [8.107, 6.736, 17.583], [1.809, 6.694, 14.813], [8.081, 3.85, 21.92], [2.868, 4.187, 18.603], [6.668, 5.599, 22.401], [1.417, 2.102, 22.398], [1.469, 2.047, 20.131], [8.469, 0.249, 16.006], [10.479, 3.716, 17.376], [1.418, 9.101, 22.395], [9.629, 5.576, 16.648], [10.479, 2.099, 23.924], [2.866, 0.458, 19.815], [10.176, 4.682, 14.764], [2.786, 9.104, 23.87], [2.785, 5.605, 23.872], [4.081, 0.349, 23.5], [7.718, 3.58, 19.695], [2.511, 0.259, 17.811], [0.866, 3.747, 19.212], [8.105, 1.641, 18.418], [1.898, 10.102, 14.761], [9.588, 3.54, 19.856], [2.7, 6.403, 16.614], [2.831, 7.351, 21.913], [1.741, 9.142, 20.231], [5.226, 5.598, 23.923], [4.517, 9.8, 19.517], [8.036, 5.602, 23.877], [6.711, 1.963, 20.354], [6.374, 5.448, 17.375], [0.301, 3.852, 22.111], [7.731, 9.302, 18.274], [0.302, 7.351, 22.11], [10.48, 9.101, 23.923], [9.332, 7.35, 23.503], [3.98, 2.718, 16.363], [4.381, 5.721, 20.435], [8.563, 8.63, 16.531], [4.396, 5.119, 16.543], [1.075, 7.368, 19.43], [4.08, 3.848, 23.501], [8.081, 0.351, 21.918], [6.71, 8.293, 15.565], [8.037, 2.102, 23.878], [8.083, 7.35, 21.919], [8.907, 2.322, 16.86], [9.48, 7.19, 15.548], [6.668, 2.101, 22.403], [2.994, 7.365, 18.461], [6.557, 8.889, 20.363], [0.08, 9.123, 17.1], [2.831, 0.351, 21.914], [5.553, 0.351, 22.111], [9.334, 0.349, 23.502], [0.302, 0.351, 22.107], [1.416, 5.602, 22.397], [4.486, 7.678, 19.829], [5.228, 2.1, 23.928], [6.669, 9.1, 22.4], [6.553, 0.203, 19.224], [5.555, 7.35, 22.11], [9.331, 3.85, 23.504], [8.037, 9.103, 23.876], [7.81, 7.475, 19.602], [2.828, 3.851, 21.916], [10.478, 5.601, 23.925], [2.407, 4.425, 15.653], [3.928, 7.878, 15.793], [8.683, 9.654, 14.001], [7.839, 3.074, 12.768], [3.331, 6.229, 11.938], [6.555, 3.91, 13.977], [9.706, 7.753, 19.51], [6.891, 5.123, 15.382], [5.756, 7.077, 18.469], [5.178, 8.599, 14.693], [1.242, 10.423, 16.552], [3.6, 4.01, 16.163], [5.677, 0.771, 17.46], [1.2, 5.555, 20.243], [1.208, 5.185, 13.912], [0.235, 1.394, 16.52], [4.118, 2.05, 20.05], [8.069, 4.228, 17.554], [7.286, 5.572, 20.152], [5.703, 0.443, 10.225], [5.085, 0.006, 14.774], [5.711, 3.998, 18.68], [5.278, 7.704, 12.983], [4.167, 3.931, 19.851], [8.799, 0.326, 14.709], [5.412, 1.573, 15.849]]}, "structure_after_r2SCAN": {"cell_angstrom": [10.5, 10.5, 29.0], "elements": "O O O O O O O O O Si O O Si Si O Si Si Si O O O O O O O Si O O O O O Si O O O O O O O O O O Si Si Si O Si O O O Si O O O Si Si O O Si Si Si O Si O Si Si O O Si O Si Si O Hf O O O O O O O Hf Hf O O O Hf Hf O Hf O O O Hf Hf O Hf O O O Hf O O O O O O Hf O O O O Hf O O Hf O Hf Hf O O O O Hf O Hf O O O O O Hf O Hf Hf O Hf Hf O Hf O Hf O O O O O O O Nb O O O Nb Nb B O O Nb O O O O O O O O Nb B Nb", "tags": "10010001001010111010110111011000110111100011001000000010111011111011000022212112122111212112221111111212121121222111112212211211122222122122212211111111111111111111111111", "positions_angstrom": [[4.253, 1.842, 8.874], [7.977, 2.748, 6.7], [0.426, 9.484, 7.282], [1.972, 2.372, 10.281], [2.584, 2.646, 5.572], [4.185, 0.449, 6.033], [9.515, 9.741, 5.095], [1.694, 5.562, 9.772], [2.039, 4.202, 7.598], [7.746, 1.691, 7.895], [0.428, 9.61, 12.406], [6.371, 1.012, 7.438], [2.746, 1.374, 9.237], [0.568, 9.525, 5.655], [5.119, 2.545, 13.975], [5.292, 4.929, 9.529], [1.872, 6.437, 11.127], [9.56, 9.828, 8.07], [6.977, 8.618, 9.753], [1.297, 8.131, 5.158], [8.54, 6.441, 9.813], [2.604, 10.422, 9.936], [8.597, 4.931, 5.458], [8.704, 8.238, 11.713], [7.232, 2.223, 9.334], [1.455, 2.494, 11.84], [0.085, 3.268, 6.07], [5.483, 4.996, 12.919], [5.594, 6.085, 10.627], [8.351, 9.051, 7.314], [9.152, 0.88, 7.9], [5.559, 10.349, 6.691], [7.027, 2.267, 15.56], [0.735, 6.096, 12.22], [2.138, 6.81, 7.334], [10.317, 2.537, 11.901], [9.549, 9.074, 9.498], [9.242, 1.373, 14.16], [1.997, 3.775, 12.647], [9.245, 4.48, 8.042], [2.243, 1.184, 7.724], [7.773, 6.522, 7.409], [8.426, 8.041, 10.132], [2.987, 9.107, 10.771], [9.147, 3.828, 6.534], [1.614, 5.299, 5.275], [5.636, 1.988, 9.723], [8.038, 7.598, 5.072], [1.598, 0.23, 5.322], [6.657, 4.666, 8.669], [1.607, 3.85, 6.08], [4.051, 5.562, 8.592], [10.165, 6.702, 6.438], [6.602, 9.758, 5.551], [9.016, 1.88, 12.586], [1.216, 6.734, 5.999], [1.945, 1.226, 12.702], [3.04, 9.407, 12.37], [5.604, 9.41, 9.525], [2.69, 1.112, 6.155], [4.903, 6.246, 12.084], [1.884, 7.955, 10.557], [9.323, 9.545, 12.399], [4.44, 8.608, 10.304], [1.798, 10.175, 13.072], [8.066, 5.465, 8.59], [5.219, 3.478, 10.346], [8.711, 0.459, 11.824], [8.619, 6.443, 6.036], [5.19, 9.317, 7.923], [2.451, 5.576, 8.346], [8.099, 9.102, 5.702], [5.516, 3.465, 21.961], [4.046, 6.965, 23.348], [2.751, 1.718, 23.724], [0.841, 6.076, 17.423], [5.193, 8.715, 23.774], [8.083, 6.462, 17.446], [1.798, 6.569, 14.742], [8.046, 3.466, 21.771], [2.853, 3.81, 18.472], [6.633, 5.215, 22.252], [1.382, 1.718, 22.249], [1.446, 1.659, 19.977], [8.412, 0.043, 15.941], [10.491, 3.498, 17.256], [1.383, 8.717, 22.246], [9.634, 5.338, 16.565], [10.444, 1.715, 23.775], [2.833, 0.085, 19.686], [10.161, 4.485, 14.662], [2.752, 8.72, 23.721], [2.75, 5.221, 23.722], [4.046, -0.035, 23.351], [7.709, 3.202, 19.561], [2.517, -0.057, 17.668], [0.85, 3.377, 19.086], [8.055, 1.367, 18.263], [1.87, 9.928, 14.648], [9.576, 3.103, 19.71], [2.716, 6.204, 16.524], [2.796, 6.967, 21.764], [1.71, 8.797, 20.098], [5.191, 5.214, 23.774], [4.5, 9.462, 19.345], [8.001, 5.218, 23.728], [6.667, 1.594, 20.205], [6.359, 5.131, 17.305], [0.266, 3.468, 21.962], [7.713, 8.996, 18.184], [0.267, 6.967, 21.961], [10.445, 8.717, 23.774], [9.297, 6.966, 23.354], [3.888, 2.486, 16.229], [4.371, 5.344, 20.298], [8.56, 8.375, 16.433], [4.368, 4.868, 16.472], [1.08, 7.006, 19.343], [4.045, 3.464, 23.352], [8.046, -0.033, 21.769], [6.734, 8.155, 15.43], [8.002, 1.718, 23.729], [8.048, 6.966, 21.77], [8.873, 2.092, 16.745], [9.466, 6.942, 15.435], [6.634, 1.717, 22.254], [2.999, 7.047, 18.388], [6.489, 8.5, 20.225], [0.044, 8.893, 16.953], [2.796, -0.033, 21.765], [5.518, -0.033, 21.962], [9.299, -0.035, 23.352], [0.268, -0.033, 21.958], [1.381, 5.218, 22.248], [4.515, 7.326, 19.746], [5.193, 1.716, 23.778], [6.634, 8.716, 22.251], [6.484, -0.147, 19.096], [5.52, 6.966, 21.961], [9.296, 3.466, 23.355], [8.002, 8.719, 23.727], [7.812, 7.137, 19.473], [2.794, 3.467, 21.767], [10.443, 5.217, 23.776], [2.388, 4.26, 15.5], [3.946, 7.691, 15.746], [8.836, 9.488, 13.96], [7.811, 2.947, 12.688], [3.299, 6.169, 11.882], [6.473, 3.718, 13.886], [9.708, 7.403, 19.333], [6.832, 4.892, 15.295], [5.746, 6.761, 18.346], [5.166, 8.447, 14.636], [1.211, 10.192, 16.437], [3.546, 3.793, 16.056], [5.635, 0.499, 17.322], [1.158, 5.166, 20.104], [1.164, 5.089, 13.841], [0.219, 1.173, 16.46], [4.087, 1.68, 19.936], [8.074, 3.955, 17.437], [7.276, 5.219, 19.951], [5.716, 0.408, 10.231], [5.037, -0.16, 14.634], [5.694, 3.616, 18.522], [5.271, 7.583, 12.93], [4.156, 3.551, 19.713], [8.811, 0.154, 14.674], [5.36, 1.372, 15.757]]}, "run_times": ["melt and quench of 2 cells with the learned potential PET-MAD, 64 runs (170 atoms): 2,084 to 5,626 s each on 4 vCPUs (AMD EPYC, Intel Xeon).", "r²SCAN relaxation, 126 runs (170 atoms): 123 to 1,141 s each on 16 vCPUs (AMD EPYC, Intel Xeon).", "HSE06 single point, 4 runs (170 atoms): 560 to 1,243 s each on 16 vCPUs (Intel Xeon)."]}